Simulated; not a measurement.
{"formula": "RhZn2Al", "space_group": "I4/mmm", "property": "relaxed structure and formation energy", "method": {"name": "r²SCAN", "program": "dft", "known_error": "On alloys and other crystals with few anions or none in our tests, it missed measured formation enthalpies by 0.05 eV per atom and volumes by 1.5% on average. Its competing phases and elements may have used any of our builds. Put on one zero, their energies agreed within 0.13 meV per atom in nine of ten, but about one magnetic run in fifty ended in another state."}, "notes": ["A learned potential took the relaxation's first steps, and DFT finished it. No distortion of lower symmetry was looked for, except any that an order of spins or orbitals brings, so the crystal may be unstable against one.", "The hull is built from a list of measured and predicted phases of these elements, in the same method. Most of those were relaxed by a learned potential and then loosely by DFT, which in a few left the potential's cell as it was.", "In our tests the cohesive energies of 22 transition metals missed by 0.4 eV per atom on average, and a compound carries its elements' errors in proportion.", "The states at the Fermi level are averaged over about 0.1 eV.", "The formation energy is relative to fcc Rh, hcp Zn and fcc Al.", "Our list of phases has no other structure of this formula, so none was compared."], "structure": {"cell": {"a": 3.64, "c": 8.186}, "sites": [["Rh", "2a", 0, 0, 0], ["Zn", "4d", 0, 0.5, 0.25], ["Al", "2b", 0, 0, 0.5]], "relaxed_in": "r²SCAN", "before_relaxation": {"source": "a calculated one from the Alexandria database", "space_group": "I4/mmm", "cell": {"a": 3.68, "c": 8.283}, "sites": [["Rh", "2a", 0, 0, 0], ["Zn", "4d", 0, 0.5, 0.25], ["Al", "2b", 0, 0, 0.5]]}}, "values": {"formation_energy_eV_per_atom": -0.531, "energy_above_hull_meV_per_atom": 52, "cohesive_energy_eV_per_atom": 3.53, "band_gap_eV": 0.0, "states_at_fermi_level_per_eV_per_atom": 0.22, "unenhanced_sommerfeld_coefficient_mJ_per_K2_per_mol_of_atoms": 0.52, "density_g_per_cm3": 7.98, "volume_Å3_per_atom": 13.56, "magnetic_order": "none", "dimensions_of_bonding": 3, "is_polar": false, "nearest_neighbours_Å": {"Rh–Al": 2.57, "Zn–Zn": 2.57}, "neighbours": {"Rh": "4 Al at 2.57 Å and 8 Zn at 2.74 Å [cuboctahedron]", "Zn": "4 Zn at 2.57 Å, 4 Rh at 2.74 Å and 4 Al at 2.74 Å [cuboctahedron]", "Al": "4 Rh at 2.57 Å and 8 Zn at 2.74 Å [cuboctahedron]"}, "shortest_distances_of_other_pairs_Å": {"Rh–Rh": 3.64, "Al–Al": 3.64}, "lowest_mixture_of_other_formulas": [{"formula": "RhAl", "space_group": "Pm-3m", "share_of_atoms": 0.5, "formation_energy_eV_per_atom": -1.167, "structure_is_from": "the Materials Project"}, {"formula": "Zn", "share_of_atoms": 0.5}], "energy_above_that_mixture_meV_per_atom": 52}, "notes_on_the_results": {"notes": ["No lower state came from starting with parallel spins."]}, "run_times": {"relaxation_and_ground_state": ["The learned potential PET-MAD, first guess at the structure, which DFT may not use (4 atoms): 17 s on 4 vCPUs (AMD EPYC).", "r²SCAN single point, 4 runs (4 atoms): from 4 s (600 k-points, light settings) to 7 s (600 k-points, spin-polarised, light settings) on 4 vCPUs (AMD EPYC), summing to 24 s.", "r²SCAN relaxation (4 atoms, 800 k-points, 5 steps): 9 s on 4 vCPUs (AMD EPYC).", "r²SCAN relaxation (4 atoms, 3,888 k-points, 5 steps): 7 s on 16 vCPUs (AMD EPYC).", "r²SCAN single point with band energies (4 atoms, 864 k-points, bands at 336 k-points): 13 s on 4 vCPUs (AMD EPYC).", "Together these used 6.1 vCPU-minutes."]}}